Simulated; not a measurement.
{"formula": "MgS", "space_group": "P6_3/m", "property": "spin–orbit splittings at the band edges", "method": {"name": "r²SCAN with spin–orbit coupling", "program": "dft", "known_error": "In our tests on 11 semiconductors with no atom heavier than tellurium, r²SCAN's split-off energies were typically 5% under the measured ones (in Carrier and Wei, arXiv:cond-mat/0403409), while its gaps are usually too narrow, and its spin splittings have had only one test against measurement (Sakano et al., arXiv:1205.3005)."}, "notes": ["The bands, and so the gap, were made self-consistent with spin–orbit coupling, with no atom moved.", "The crystal has an inversion, which with time reversal keeps every level twofold, so no band's spins are split.", "Coordinates of k are in the reciprocal axes of the conventional cell.", "The remaining notes are on the crystal's structure and ground state.", "The gap in r²SCAN+rVV10 is typically 20 to 30% too narrow, by our tests."], "structure": {"cell": {"a": 9.57, "c": 4.105}, "sites": [["Mg", "6h", 0.0703, 0.4141, 0.25], ["S", "6h", 0.0883, 0.6832, 0.25]], "relaxed_in": "r²SCAN+rVV10", "starting_structure": "a calculated one from the Alexandria database"}, "values": {"r²SCAN_gap_without_the_coupling_eV": 4.2, "r²SCAN_gap_with_the_coupling_eV": 4.2, "valence_top_at": "near k = (0.21, 0.21, 0)", "conduction_bottom_at": "Γ", "valence_spin_splitting_meV": 0, "valence_spin_splitting_coefficient_α_eV_Å": 0, "conduction_spin_splitting_meV": 0, "conduction_spin_splitting_coefficient_α_eV_Å": 0}, "ground_state": {"method": "r²SCAN+rVV10", "program": "dft", "energy_above_hull_meV_per_atom": 151, "magnetic_order": "none"}, "notes_on_the_results": {"notes": ["Without the coupling, neither edge is a threefold level that lies clear of the other bands, so no split-off energy is given.", "The remaining notes are on the crystal's structure and ground state.", "The crystal lies 151 meV per atom above another structure of this formula, a measured one (COD 9008672) in space group Fm-3m."]}, "run_times": {"this_property": ["r²SCAN single point, 2 runs (12 atoms): 8 s (54 k-points) and 8 s (144 k-points) on 4 vCPUs (AMD EPYC).", "r²SCAN single point with band energies (12 atoms, 54 k-points, bands at 58 k-points): 9 s on 16 vCPUs (AMD EPYC).", "r²SCAN single point with band energies (12 atoms, 54 k-points, bands at 26 k-points): 10 s on 4 vCPUs (AMD EPYC).", "r²SCAN+SOC single point with band energies (12 atoms, 54 k-points, with a search for the band edges over many further k-points): 8 s on 16 vCPUs (AMD EPYC).", "Together these used 6.3 vCPU-minutes."]}}